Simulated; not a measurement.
{"formula": "GaAl3O6", "space_group": "R-3", "property": "vacancy", "of": {"defect": "O vacancy", "site": ["O", "18f", 0.0115, 0.7051, 0.3746], "charge": 0}, "method": {"name": "r²SCAN supercell, relaxed in a fixed cell", "program": "dft", "known_error": "In 25 pure metals the vacancy's energy was 0.3 eV from the measured one on average and up to 1.1 eV off, and O's in twelve oxides 0.8 eV and up to 1.9; no alloy or metallic compound was checked, and of magnetic compounds only two oxides, whose O vacancies were 0.3 and 0.9 eV too high."}, "notes": ["It is in a supercell of 140 atoms that repeats every 11.4 Å.", "In the compound the chemical potential of O is at most its element's, and wherever it is lower, the vacancy costs less by as much.", "Only the neutral defect was calculated, though in a crystal with a gap a charged one may cost less.", "An element's sites are numbered in the order in which the structure lists them.", "The remaining notes are on the crystal's structure and ground state.", "The gap in r²SCAN is typically 20 to 30% too narrow, by our tests."], "values": {"formation_energy_with_its_atom_put_in_its_element_eV": 6.13, "the_same_with_no_atom_moved_eV": 6.85, "element_as": "O₂ molecules", "change_of_net_moment_muB": 0.0}, "structure": {"cell": {"a": 4.816, "c": 26.233}, "sites": [["Ga", "6c", 0, 0, 0.0722], ["Al", "6c", 0, 0, 0.1751], ["Al", "6c", 0, 0, 0.3246], ["Al", "6c", 0, 0, 0.4272], ["O", "18f", 0.0011, 0.3114, 0.1259], ["O", "18f", 0.0115, 0.7051, 0.3746]], "relaxed_in": "r²SCAN", "starting_structure": "an ordered model of a disordered alloy, made by putting other elements into a structure from the Materials Project or the Crystallography Open Database and relaxing it with the learned potential PET-OMat"}, "ground_state": {"method": "r²SCAN", "program": "dft", "energy_above_hull_meV_per_atom": 13, "magnetic_order": "none"}, "notes_on_the_results": {"notes": ["Of the sites that DFT relaxed, the cheapest is O2.", "Relaxing moves the nearest atoms: 3 Al by 0.08 Å outwards on average; 1 Ga by 0.49 Å inwards. The only distance that shortens by 0.4 Å or more, to under 3.6 Å, is Al–Ga, from 3.24 to 2.81 Å.", "The crystal's gap in r²SCAN is 5.83 eV, and the vacancy leaves 2.0 electrons in it, about 1.7 eV above the valence band. Further filled levels lie up to about 0.3 eV above the valence band.", "A learned potential (PET-OMat) gave DFT its first guesses, and found no other low minimum by pushing the atoms around this vacancy. From the undistorted crystal, DFT reached the same energy. Also relaxed: O1, 0.93 eV higher (its largest move is Ga's 0.20 Å and its highest filled level lies about 2.5 eV above the valence band)."]}, "run_times": {"this_property": ["The learned potential PET-OMat, relaxations of a supercell with a vacancy (139 atoms, 2 defect positions): 84 s on 16 vCPUs (AMD EPYC).", "r²SCAN relaxation in a fixed cell, 4 runs (9 k-points): from 57 s (139 atoms, 5 steps) to 86 s (139 atoms, 8 steps) on 16 vCPUs (AMD EPYC), summing to 4.8 min.", "r²SCAN single point, 9 runs (139 atoms): from 41 s (9 k-points) to 86 s (9 k-points, spin-polarised) on 16 vCPUs (AMD EPYC), summing to 10 min.", "r²SCAN single point, 2 runs (20 atoms): 6 s (63 k-points) and 8 s (112 k-points) on 4 vCPUs (AMD EPYC).", "Together these used 4.4 vCPU-hours.", "Its runs, timed or not, include those on the perfect crystal, but not any shared ones behind its element's energy."]}}